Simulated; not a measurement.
{"formula": "SrFePdP", "space_group": "P4/nmm", "property": "magnetic ordering temperature, exchange couplings and magnons", "method": {"name": "r²SCAN linear response, with a classical Monte Carlo", "program": "The DFT code and UppASD 6.0.2"}, "notes": ["The spins are turned slightly, with all the electrons free to relax, and the energy is mapped on E = −Σ J e·e over pairs of unit vectors, so a positive J favours parallel spins.", "The Curie–Weiss temperature is much rougher than an ordering temperature, and can have the wrong sign where couplings compete.", "A coupling's neighbours are the number of such pairs that an atom of its first site has, on average.", "The remaining notes are on the crystal's structure and ground state.", "r²SCAN puts the magnetic metals Cr, Fe and Co too low in energy beside many of their compounds, so one that has been made can seem unstable, most of all where that element is among its competing phases.", "In square sheets of Fe in tetrahedra, r²SCAN gives moments that are too large, and often a gap. Real crystals with such sheets are mostly metals, with smaller moments or, as in FeSe and LiFeAs, no magnetic order.", "r²SCAN can give a metal moments that are too large, or that the real one lacks, and can choose the wrong order."], "caution": "Some of these results are doubtful; see the notes after them.", "structure": {"origin_choice": 2, "cell": {"a": 3.83, "c": 10.766}, "sites": [["Sr", "2c", 0.25, 0.25, 0.2719], ["Fe", "2a", 0.75, 0.25, 0], ["Pd", "2b", 0.75, 0.25, 0.5], ["P", "2c", 0.25, 0.25, 0.881]], "relaxed_in": "r²SCAN", "starting_structure": "a calculated one from the Alexandria database"}, "values": {"neel_temperature_K": 217, "mean_field_temperature_K": 514, "curie_weiss_temperature_K": -1290, "model_keeps_the_order": true, "magnon_bandwidth_meV": 361, "fastest_magnon_speed_km_per_s": 110, "slowest_magnon_speed_km_per_s": 9.9, "mean_spins_with_what_they_induce_μB": {"Fe": 2.62}, "chief_couplings": [{"pair": "Fe–Fe", "distance_Å": 2.71, "neighbours": 2, "spins": "opposed", "J_meV": -106.9}, {"pair": "Fe–Fe", "distance_Å": 2.71, "neighbours": 2, "spins": "parallel", "J_meV": 23.8}, {"pair": "Fe–Fe", "distance_Å": 3.83, "neighbours": 4, "spins": "opposed", "J_meV": -36.8}, {"pair": "Fe–Fe", "distance_Å": 5.42, "neighbours": 2, "spins": "parallel", "J_meV": -8.9}, {"pair": "Fe–Fe", "distance_Å": 5.42, "neighbours": 2, "spins": "parallel", "J_meV": 2.9}, {"pair": "Fe–Fe", "distance_Å": 6.06, "neighbours": 4, "spins": "opposed", "J_meV": -2.9}, {"pair": "Fe–Fe", "distance_Å": 6.06, "neighbours": 4, "spins": "parallel", "J_meV": -0.8}, {"pair": "Fe–Fe", "distance_Å": 12.35, "neighbours": 8, "spins": "opposed", "J_meV": 0.14}, {"pair": "Fe–Fe", "distance_Å": 12.35, "neighbours": 4, "spins": "parallel", "J_meV": -0.09}, {"pair": "Fe–Fe", "distance_Å": 12.35, "neighbours": 4, "spins": "parallel", "J_meV": -0.04}]}, "ground_state": {"method": "r²SCAN", "program": "dft", "energy_above_hull_meV_per_atom": 187, "magnetic_order": "antiferromagnetic"}, "notes_on_the_results": {"notes": ["In this calculation it is a metal.", "All of one atom's couplings add up to: Fe +413 meV. In such a sum each counts as positive where it favours this order. The model fades them out between 12 and 24 Å, and each sum is of the faded ones, though the chief couplings are given whole. Pairs that the crystal's symmetry relates have different couplings in this order, which no Heisenberg model on a rigid lattice would give. One cause may be that the order strains the cell, so that the pairs' lengths differ from those listed by up to 0.05 Å. The couplings are therefore averaged for all but the magnons, and then add up to: Fe +133 meV. In the model, parallel spins lie 233 meV per spin above this order, with the structure held.", "In the model this order is stable against every small turn, so no spiral, canting or other order lies lower.", "In one direction its order has next to no stiffness, since its layers or chains are hardly coupled or since couplings cancel, and a lone layer or chain of such spins never quite orders. So the Monte Carlo's figure is only an estimate: the temperature at which the order spreads across the finite sample that was simulated, or across one of its layers. Whether and where the real crystal orders would depend on its anisotropy and on quantum fluctuations, which are left out. Couplings that oppose this order cancel 46% of those that favour it. The Monte Carlo's figure is sensitive to errors in that share.", "The magnons are from linear spin-wave theory without anisotropy. The higher magnons would be broadened by the electrons' spin flips.", "The response is on a k-mesh of 405 points, with a smearing of 0.1 eV.", "A metal's distant couplings converge slowly. In our test on 142 metals of up to 16 atoms, by the force theorem, a k-mesh 1.5 times as fine, with the couplings faded out by 36 Å, changed the mean-field temperature by a median 1%. It changed those stiffnesses and magnon speeds that we would give as values by a median 3%, and one in ten by over 14%, and it reversed the order's stability against small turns in 9 of the metals.", "The remaining notes are on the crystal's structure and ground state.", "In its magnetic order, a distortion strains the crystal by up to 0.9%, which is averaged out in the structure that is given."]}, "run_times": {"this_property": ["r²SCAN single point (16 atoms, 48 k-points, spin-polarised, light settings): 19 s on 4 vCPUs (AMD EPYC).", "r²SCAN single point with exchange couplings (16 atoms, 405 k-points, spin-polarised): 14 min on 16 vCPUs (Intel Xeon).", "UppASD, classical Heisenberg Monte Carlo temperature scan with the model's ground state and spin waves (4 spins and 1,432 couplings per cell, supercells of some thousands of spins): 7.6 min on 2 vCPUs (AMD EPYC).", "Together these used 4.1 vCPU-hours."]}}